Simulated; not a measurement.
{"material": "amorphous SiO₂/largely crystalline HfO₂ with an oxide layer of 75% Ge and 25% Y", "family": "dipole layers between amorphous silica and largely crystalline hafnia", "design": {"dopant": "Ge", "codopant": "Y", "share": 25}, "added_cations_1e14_per_cm2": {"Ge": 5.44, "Y": 1.81}, "method": "Learned potentials made this structure. NEP89 quenched the two films, and PET-MAD relaxed them, and then, with every mass set to 25 u, melted the middle of the stack at 5000 K, held it at 3200 K for 4.5 ps, cooled it to 1400 K in 9 ps and then to 100 K, and relaxed it. r²SCAN at 500 eV (PAW, Γ point, dipole correction) then relaxed it for up to 12 steps, towards 0.12 eV/Å. Atoms tagged 0 stayed where the potentials put them, and those tagged 2 moved as one body. The undoped stacks' and crystalline oxides' values were calculated beforehand in the DFT code, with the same PAW files. A threshold shift is the vacuum step of a blank, which is the same stack with a layer of HfO₂, less this stack's.", "check_against_measurements": "This method missed its check: for six elements, differences between mean shifts were 0.32 V off, where 0.25 was allowed and predicting no change gives 0.44. That supports a large change's direction, and not its size. The other quantities are unchecked. No measured shift was compared for Ge. Measured with Y alone, in other stacks: −0.14 V for 0.1 nm of its oxide, and −0.22 V for 0.7 nm (Zheng et al., IEEE Transactions on Electron Devices, 2022).", "limits": "There is no silicon channel, gate metal or fixed charge, and the layer was put at the interface by hand. The potentials have no explicit long-range electrostatics. PET-MAD's energies favour large dipoles more than r²SCAN's do, so it probably exaggerates differences between layers. The slab's free faces can set its gap. The melt's height is fixed by an assumed volume for each oxide, which the added thickness mostly repeats.", "note": "This is one small glass. Its step scatters from glass to glass by 0.6 to 1.2 V, depending on the layer, so only the mean of many is a prediction. A state's shares are as the DFT code divides it among the atoms, and another division would give other shares.", "zero_of_the_shifts": "The blank only adds HfO₂ to HfO₂, which should shift nothing, yet its vacuum step lies 0.26 ± 0.05 V from that of the stack with no layer, for an unknown cause. So the zero of these shifts is unsure by about that much, and those from the blank were mostly more negative than the measured ones. This layer's mean shift is negative from the blank and positive from the stack with no layer, so the calculation doesn't show which way it moves a threshold.", "threshold_shift_of_all_cells_V": {"mean": -0.084, "standard_error": 0.071, "cells": 126, "mean_from_the_stack_with_no_layer": 0.177}, "r2SCAN": {"vacuum_step_hafnia_less_silica_eV": -1.417, "slab_gap_eV": 3.774, "highest_filled_state_shares": {"Si": 0.04, "O": 0.95, "Hf": 0.0, "Y": 0.01, "Ge": 0.0}, "lowest_empty_state_shares": {"Si": 0.01, "O": 0.54, "Hf": 0.2, "Y": 0.03, "Ge": 0.22}, "threshold_shift_V": 0.176, "largest_force_left_eV_per_angstrom": 0.051, "dopants": {"Ge": {"effective_coordination_number": 3.89, "oxygen_bond_angstrom": 1.756, "share_of_its_oxygens_on_Si": 0.35, "share_of_its_oxygens_on_Hf": 0.55}, "Y": {"effective_coordination_number": 5.09, "oxygen_bond_angstrom": 2.267, "share_of_its_oxygens_on_Si": 0.36, "share_of_its_oxygens_on_Hf": 0.73}}, "Si_O_Si_bridges": 41, "oxygens_on_one_Si": 13, "O_O_bonds": 0}, "structure_from_the_learned_potentials": {"cell_angstrom": [10.5, 10.5, 29.0], "elements": "Si Si O O O O Si Si O Si Si Si O O Si O O O O O Si Si Si O Si Si O O Si Si O Si O O O O O Si Si O O O O O O O O O O O Si O Si O O O Si O O O Si O O O O O O O O Si Si O O O O O Hf Hf Hf O O O Hf O O O O O Hf O Hf O Hf O O O O Hf O O Hf O Hf Hf Hf O O Hf Hf O Hf O O O O O Hf O O O O O Hf Hf Hf O Hf O Hf O O O O O O Hf O O O O O Hf O Hf O Y Y Ge O O O O O O O O O Ge Ge Ge O O Ge O O O Ge", "tags": "11101110100010000010101010011111000100001110011001001010010111100110010111211111121212222121212112221222111211222212111221212112221111222222112111111111111111111111111", "positions_angstrom": [[0.192, 0.479, 10.909], [8.121, 1.024, 9.094], [2.043, 5.71, 9.509], [2.651, 1.291, 7.133], [0.169, 4.423, 12.668], [9.098, 6.475, 11.584], [3.596, 10.112, 12.392], [8.625, 1.405, 6.023], [6.796, 4.211, 11.26], [2.862, 2.906, 7.063], [1.826, 6.92, 8.416], [10.411, 3.842, 5.974], [6.358, 6.77, 11.361], [6.499, 3.457, 7.297], [7.624, 4.631, 7.341], [4.256, 3.054, 6.142], [7.015, 5.874, 6.517], [8.949, 10.359, 5.601], [1.105, 6.983, 13.39], [7.37, 8.236, 5.475], [5.894, 10.483, 14.188], [3.783, 0.12, 7.17], [3.081, 4.507, 9.892], [3.461, 9.398, 6.139], [7.789, 7.502, 11.545], [7.291, 8.768, 8.681], [8.755, 1.414, 7.667], [6.587, 2.338, 16.457], [10.006, 3.225, 11.833], [7.805, 3.818, 10.074], [2.602, 9.855, 13.595], [5.664, 5.342, 11.511], [2.096, 7.242, 5.27], [6.136, 8.044, 7.791], [7.091, 1.838, 5.537], [1.771, 2.18, 13.567], [9.135, 4.276, 6.886], [0.604, 6.722, 5.757], [6.324, 7.329, 6.328], [3.176, 3.6, 8.522], [0.671, 2.126, 11.283], [1.446, 0.164, 9.935], [7.358, 2.321, 9.666], [7.843, 4.937, 8.904], [9.776, 2.42, 5.392], [7.825, 8.271, 10.123], [1.646, 8.303, 9.199], [1.421, 3.504, 6.557], [3.222, 7.095, 7.593], [9.485, 6.289, 14.57], [3.409, 7.758, 6.115], [8.639, 8.682, 7.722], [6.098, 5.074, 14.48], [4.869, 7.239, 5.606], [3.351, 9.164, 11.081], [10.0, 7.893, 5.492], [8.78, 8.806, 6.074], [3.382, 1.155, 11.761], [7.026, 10.352, 8.929], [9.365, 3.78, 10.486], [2.286, 2.304, 12.078], [5.28, 5.258, 13.09], [2.654, 3.628, 11.205], [5.224, 0.85, 6.946], [3.758, 9.966, 8.631], [5.143, 9.871, 12.885], [4.485, 5.167, 10.412], [0.204, 5.249, 5.137], [0.657, 6.54, 7.375], [2.591, 9.53, 9.708], [5.748, 2.313, 6.425], [9.33, 0.604, 10.076], [3.568, 2.313, 16.741], [6.086, 2.527, 20.192], [7.819, 2.519, 23.858], [3.256, 4.484, 18.087], [8.084, 7.997, 14.979], [4.587, 4.349, 19.76], [4.628, 7.704, 19.765], [0.719, 7.925, 18.268], [8.917, 2.378, 12.622], [2.569, 6.024, 23.851], [9.984, 7.784, 19.77], [10.261, 2.522, 23.801], [8.709, 3.822, 17.572], [7.821, 6.018, 23.853], [2.563, 9.523, 23.855], [10.215, 7.775, 21.844], [8.966, 7.771, 23.43], [0.836, 2.648, 20.149], [6.379, 9.519, 22.33], [8.825, 9.497, 19.51], [8.967, 0.768, 23.433], [3.444, 6.022, 20.023], [7.492, 4.266, 22.041], [3.271, 7.749, 18.19], [0.776, 9.529, 20.229], [3.713, 0.77, 23.431], [4.965, 0.769, 21.846], [7.494, 0.767, 22.044], [1.993, 2.821, 18.279], [4.966, 7.768, 21.844], [3.713, 7.772, 23.428], [3.715, 4.271, 23.432], [10.142, 0.854, 19.704], [6.113, 9.416, 20.184], [0.777, 6.092, 20.192], [1.13, 6.024, 22.324], [7.215, 9.34, 18.34], [6.014, 5.914, 20.084], [6.379, 6.018, 22.329], [7.493, 7.77, 22.042], [4.965, 4.27, 21.848], [10.216, 0.77, 21.845], [9.025, 1.194, 17.863], [10.262, 6.023, 23.798], [2.005, 6.145, 18.32], [3.616, 2.382, 19.582], [8.807, 2.598, 19.946], [2.243, 7.774, 22.036], [2.244, 0.774, 22.039], [3.502, 9.522, 20.097], [6.378, 2.516, 22.331], [7.304, 2.448, 18.52], [1.127, 9.524, 22.325], [5.856, 4.092, 18.083], [4.773, 0.671, 19.75], [10.257, 9.524, 23.8], [1.13, 2.522, 22.327], [2.568, 2.523, 23.856], [9.149, 1.889, 15.17], [5.956, 7.787, 18.231], [8.814, 6.1, 19.353], [0.835, 2.484, 16.576], [5.004, 9.519, 23.798], [8.966, 4.268, 23.428], [5.01, 2.519, 23.804], [5.012, 6.023, 23.804], [7.814, 9.52, 23.863], [2.244, 4.272, 22.041], [2.072, 10.162, 16.285], [9.902, 4.35, 19.747], [10.216, 4.268, 21.842], [2.145, 9.452, 18.517], [6.753, 1.228, 13.616], [7.204, 6.061, 17.822], [0.847, 0.248, 14.308], [9.635, 2.493, 16.747], [4.922, 4.491, 15.451], [3.986, 10.455, 17.928], [6.765, 6.354, 15.266], [6.39, 0.662, 18.404], [6.78, 9.513, 15.136], [4.728, 0.647, 15.1], [1.492, 6.427, 16.286], [1.272, 0.822, 18.542], [8.19, 7.978, 17.086], [10.177, 6.08, 12.894], [3.566, 0.528, 16.331], [5.114, 3.23, 16.595], [10.136, 8.736, 15.138], [7.872, 8.228, 12.976], [7.901, 2.413, 14.048], [0.082, 10.285, 12.308], [7.341, 4.038, 14.255], [0.726, 4.436, 18.293], [0.569, 7.22, 15.098]]}, "structure_after_r2SCAN": {"cell_angstrom": [10.5, 10.5, 29.0], "elements": "Si Si O O O O Si Si O Si Si Si O O Si O O O O O Si Si Si O Si Si O O Si Si O Si O O O O O Si Si O O O O O O O O O O O Si O Si O O O Si O O O Si O O O O O O O O Si Si O O O O O Hf Hf Hf O O O Hf O O O O O Hf O Hf O Hf O O O O Hf O O Hf O Hf Hf Hf O O Hf Hf O Hf O O O O O Hf O O O O O Hf Hf Hf O Hf O Hf O O O O O O Hf O O O O O Hf O Hf O Y Y Ge O O O O O O O O O Ge Ge Ge O O Ge O O O Ge", "tags": "11101110100010000010101010011111000100001110011001001010010111100110010111211111121212222121212112221222111211222212111221212112221111222222112111111111111111111111111", "positions_angstrom": [[0.175, 0.482, 10.85], [8.096, 1.038, 9.083], [2.019, 5.712, 9.509], [2.651, 1.291, 7.133], [0.055, 4.394, 12.712], [8.967, 6.411, 11.565], [3.479, 10.095, 12.387], [8.625, 1.405, 6.023], [6.786, 4.245, 11.248], [2.862, 2.906, 7.063], [1.826, 6.92, 8.416], [10.411, 3.842, 5.974], [6.299, 6.808, 11.165], [6.499, 3.457, 7.297], [7.624, 4.631, 7.341], [4.256, 3.054, 6.142], [7.015, 5.874, 6.517], [8.949, 10.359, 5.601], [0.959, 7.021, 13.273], [7.37, 8.236, 5.475], [5.747, 10.571, 14.132], [3.783, 0.12, 7.17], [3.047, 4.502, 9.878], [3.461, 9.398, 6.139], [7.722, 7.502, 11.487], [7.291, 8.768, 8.681], [8.755, 1.414, 7.667], [6.324, 2.48, 16.319], [9.94, 3.207, 11.824], [7.794, 3.822, 10.066], [2.462, 9.852, 13.576], [5.638, 5.382, 11.415], [2.096, 7.242, 5.27], [6.136, 8.044, 7.791], [7.091, 1.838, 5.537], [1.724, 2.206, 13.569], [9.135, 4.276, 6.886], [0.604, 6.722, 5.757], [6.324, 7.329, 6.328], [3.176, 3.6, 8.522], [0.625, 2.119, 11.3], [1.433, 0.2, 9.877], [7.33, 2.333, 9.658], [7.843, 4.937, 8.904], [9.776, 2.42, 5.392], [7.88, 8.307, 10.106], [1.619, 8.318, 9.164], [1.421, 3.504, 6.557], [3.222, 7.095, 7.593], [9.367, 6.357, 14.533], [3.409, 7.758, 6.115], [8.639, 8.682, 7.722], [5.979, 5.188, 14.386], [4.869, 7.239, 5.606], [3.262, 9.156, 11.072], [10.0, 7.893, 5.492], [8.78, 8.806, 6.074], [3.303, 1.145, 11.766], [7.026, 10.352, 8.929], [9.361, 3.771, 10.456], [2.236, 2.318, 12.079], [5.22, 5.406, 12.978], [2.606, 3.633, 11.194], [5.224, 0.85, 6.946], [3.758, 9.966, 8.631], [5.02, 9.845, 12.884], [4.468, 5.133, 10.34], [0.204, 5.249, 5.137], [0.657, 6.54, 7.375], [2.561, 9.541, 9.677], [5.748, 2.313, 6.425], [9.312, 0.636, 10.047], [3.304, 2.454, 16.571], [5.714, 2.714, 20.046], [7.408, 2.688, 23.705], [2.946, 4.628, 17.935], [7.968, 8.092, 14.923], [4.242, 4.505, 19.603], [4.29, 7.886, 19.602], [0.393, 8.06, 18.109], [8.798, 2.368, 12.554], [2.158, 6.193, 23.698], [9.622, 7.93, 19.591], [9.85, 2.691, 23.647], [8.422, 3.952, 17.455], [7.41, 6.187, 23.7], [2.151, 9.692, 23.702], [9.803, 7.944, 21.691], [8.554, 7.94, 23.277], [0.47, 2.818, 19.98], [5.968, 9.688, 22.177], [8.46, 9.652, 19.385], [8.555, 0.937, 23.279], [3.096, 6.188, 19.869], [7.081, 4.435, 21.888], [2.951, 7.928, 18.055], [0.405, 9.672, 20.068], [3.302, 0.939, 23.278], [4.554, 0.938, 21.693], [7.083, 0.936, 21.891], [1.66, 2.982, 18.12], [4.554, 7.937, 21.69], [3.302, 7.941, 23.274], [3.304, 4.44, 23.279], [9.793, 0.995, 19.557], [5.746, 9.578, 20.023], [0.41, 6.26, 20.048], [0.718, 6.193, 22.171], [6.885, 9.519, 18.18], [5.652, 6.086, 19.922], [5.968, 6.187, 22.176], [7.082, 7.94, 21.889], [4.554, 4.439, 21.694], [9.805, 0.939, 21.692], [8.701, 1.321, 17.743], [9.851, 6.192, 23.644], [1.705, 6.298, 18.208], [3.262, 2.539, 19.431], [8.446, 2.754, 19.824], [1.832, 7.944, 21.883], [1.833, 0.943, 21.886], [3.134, 9.697, 19.961], [5.967, 2.685, 22.178], [6.973, 2.609, 18.401], [0.715, 9.693, 22.172], [5.534, 4.24, 17.935], [4.418, 0.84, 19.606], [9.846, 9.693, 23.647], [0.718, 2.692, 22.174], [2.157, 2.692, 23.703], [8.862, 1.917, 15.08], [5.632, 7.968, 18.06], [8.46, 6.234, 19.218], [0.513, 2.63, 16.441], [4.593, 9.688, 23.645], [8.555, 4.437, 23.275], [4.599, 2.688, 23.651], [4.6, 6.192, 23.65], [7.403, 9.689, 23.71], [1.833, 4.442, 21.888], [1.803, 10.332, 16.177], [9.564, 4.501, 19.583], [9.804, 4.438, 21.689], [1.804, 9.611, 18.373], [6.489, 1.36, 13.483], [6.867, 6.227, 17.7], [0.676, 0.299, 14.216], [9.313, 2.61, 16.622], [4.739, 4.634, 15.292], [3.69, 10.594, 17.807], [6.641, 6.446, 15.204], [6.063, 0.841, 18.284], [6.722, 9.675, 15.067], [4.565, 0.682, 15.056], [1.386, 6.56, 16.155], [0.941, 0.981, 18.42], [7.956, 8.114, 17.027], [10.047, 6.054, 12.87], [3.321, 0.665, 16.203], [4.85, 3.366, 16.44], [9.998, 8.822, 15.036], [7.742, 8.222, 12.92], [7.694, 2.493, 13.914], [0.028, 10.248, 12.222], [7.216, 4.141, 14.159], [0.421, 4.612, 18.149], [0.449, 7.317, 14.971]]}, "run_times": ["melt and quench of 2 cells with the learned potential PET-MAD, 64 runs (167 atoms): 2,322 to 6,673 s each on 4 vCPUs (AMD EPYC, Intel Xeon).", "r²SCAN relaxation, 127 runs (167 atoms): 107 to 737 s each on 16 vCPUs (AMD EPYC, Intel Xeon).", "HSE06 single point, 4 runs (167 atoms): 471 to 529 s each on 16 vCPUs (AMD EPYC)."]}